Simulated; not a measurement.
{"material": "RhAs on AlN(10-10)", "family": "contacts to nitride semiconductors", "design": {"semiconductor": "AlN", "face": "(10-10)", "contact": "RhAs"}, "name": "RhAs on AlN(10-10)", "semiconductor": "AlN", "semiconductor_face": "(10-10)", "contact": "RhAs", "contact_structure": "relaxed from COD 9017395", "contact_space_group": "Pnma", "spin": "none, so any magnetic order is left out", "terminating_element": null, "segregated_element": null, "method": "Periodic cells of alternating semiconductor and contact, each with two interfaces and its own orientation of the contact, which takes the strain. The learned potential PET-MAD chose each cell's endings and arrangement. Our DFT code then relaxed all but the semiconductor's middle in r²SCAN (PAW, 480 eV). A barrier joins r²SCAN's Fermi level to the bulk's HSE06 band edges through the electrostatic potential in that middle, with spin–orbit coupling in the valence edge. It and the interface energy are means of the cell's two interfaces. The interface energy is against the bulk semiconductor and the strained contact, whose strain energy is the learned potential's, at the chemical potentials given, which are in the middle of any range that is left free, and against the pure element for any added atoms. That with no reservoir has each cell at the potentials that favour it least, of those that the two crystals allow. A relaxation has settled once its forces are under 0.12 eV/Å and the next step promises under 0.03 eV, or once they are under 0.35 eV/Å and two steps have gained under 0.03 eV.", "check_against_measurements": {"summary": "This method failed its comparison with measurements on such contacts. Against published electron barriers of 13 contacts on GaN and AlN, it was 1.16 eV off (root mean square), though studies of n-type and p-type layers differ by more than that among themselves. Within one study, the difference between two contacts was 1.00 eV off, which is worse than the 0.42 eV of predicting none. AlGaN₂, BN, most compounds and interface energies are unchecked. That comparison came before the search was made to favour stoichiometric faces, and a rerun of most of its cases was still worse than predicting none. The calculated gaps of GaN and AlN are 3.15 and 5.61 eV, against a measured 3.43 (Liu et al., MRS Proceedings) and 6.02 (Physical Review B 82, 075208, 2010). So these values are this method's, and aren't known to be a real contact's.", "properties": {}}, "notes": ["arsenic's chemical potential is against its layers as r²SCAN relaxed them, which lie much further apart than in grey arsenic", "every interface is clean and at 0 K; the search lets the outer 3 to 4 Å of each crystal mix, which for a reactive metal can take up most or all of the contact, as that may be only 11 Å thick", "the search is short and can miss the lowest arrangement, and the barriers have no image lowering or band bending", "the k-mesh is shifted to leave out the zone's centre, so states at a band's very edge aren't sampled; a negative barrier means that the Fermi level lies in the band, and its size is rough", "VASP supplied the band edges' small steps from the k-mesh to the true extrema, and the spin–orbit shift", "in choosing the cells, any more or less N than a stoichiometric face has was priced at whichever end of the semiconductor's range of chemical potentials favours it least"], "electron_barrier_eV": 3.03, "hole_barrier_eV": 2.58, "hse06_band_gap_eV": 5.61, "interface_energy_J_per_m2": 2.22, "interface_energy_with_no_reservoir_J_per_m2": 2.39, "values_are": "means over the cells", "cells_without_a_result": 0, "barrier_standard_error_eV": 0.19, "barrier_standard_error_is": "from the 0.27 eV by which such a contact's cells usually scatter", "chemical_potentials_against_the_elements_eV": {"Al": -1.63, "N": -1.63, "Rh": -0.52, "As": -0.52}, "cells": [{"contact_face": "(001)", "contact_strains_percent": [4.8, -4.2], "area_angstrom2": 61.8, "formula": "Al72As28N72Rh30", "electron_barrier_eV": 2.87, "hole_barrier_eV": 2.74, "interface_energy_J_per_m2": 2.25, "k_mesh": [4, 4, 1], "largest_force_eV_per_angstrom": 0.033, "relaxation_settled": true, "thickest_mixed_layer_angstrom": 0.0, "contact_atoms": 58, "contact_atoms_over_3.6_angstrom_from_the_semiconductors": 40, "structure_from_the_learned_potential": {"lattice_angstrom": [[3.106, 4.974, 0.0], [-9.318, 4.974, 0.0], [-6.184, 0.028, 39.681]], "species": ["As", "As", "As", "As", "As", "As", "Rh", "Rh", "Rh", "Rh", "Rh", "Rh", "As", "As", "Al", "Al", "Al", "N", "N", "N", "Al", "N", "N", "Al", "N", "Al", "N", "N", "Al", "Al", "Al", "Al", "N", "Al", "N", "N", "N", "Al", "N", "N", "N", "N", "Al", "Al", "Al", "Al", "Al", "N", "Al", "N", "Al", "N", "Al", "N", "Al", "N", "Al", "N", "Al", "N", "Al", "N", "Al", "N", "Al", "N", "Al", "N", "Al", "N", "Al", "N", "Al", "N", "Al", "N", "Al", "N", "Al", "N", "Al", "N", "Al", "N", "Al", "N", "Al", "N", "Al", "N", "Al", "N", "Al", "N", "Al", "N", "Al", "N", "Al", "N", "Al", "N", "Al", "N", "Al", "N", "Al", "N", "Al", "N", "Al", "N", "Al", "N", "Al", "N", "Al", "N", "Al", "N", "Al", "N", "Al", "N", "Al", "N", "Al", "Al", "Al", "Al", "N", "N", "N", "N", "Al", "N", "N", "Al", "N", "N", "Al", "Al", "Al", "N", "Al", "N", "Al", "N", "Al", "N", "Al", "N", "N", "N", "N", "Al", "Al", "Al", "As", "As", "Rh", "Rh", "Rh", "Rh", "Rh", "Rh", "As", "As", "As", "As", "As", "As", "Rh", "Rh", "Rh", "Rh", "Rh", "Rh", "As", "As", "As", "As", "As", "As", "Rh", "Rh", "Rh", "Rh", "Rh", "Rh", "As", "As", "As", "As", "As", "As", "Rh", "Rh", "Rh", "Rh", "Rh", "Rh"], "cartesian_positions_angstrom": [[-5.11, 6.955, -15.9], [-2.145, 5.083, -15.642], [1.027, 3.688, -15.569], [-4.883, 3.832, -14.668], [-7.862, 5.863, -14.653], [-1.834, 2.162, -14.242], [-4.353, 8.468, -14.233], [-1.102, 6.564, -14.087], [2.434, 5.103, -13.822], [-5.542, 5.828, -13.565], [-2.827, 4.155, -13.441], [0.428, 2.868, -13.37], [-6.482, 7.892, -12.869], [-3.181, 6.889, -12.862], [-6.194, 4.926, -11.296], [-0.037, 0.138, -11.272], [0.007, 4.918, -11.201], [-3.108, 3.166, -11.207], [0.018, 3.079, -11.176], [-3.116, 7.951, -11.193], [-3.122, 4.963, -11.014], [-6.219, 8.167, -11.04], [-7.745, 5.571, -10.395], [-1.576, 2.528, -10.387], [1.519, 5.612, -10.356], [-1.489, 7.468, -10.335], [-1.509, 5.587, -10.316], [-4.717, 5.559, -10.267], [1.523, 2.493, -10.273], [-4.682, 7.441, -10.251], [-7.764, 4.986, -8.537], [1.55, 4.994, -8.529], [-1.553, 3.082, -8.546], [-1.535, 4.974, -8.494], [-4.66, 3.073, -8.53], [1.549, 3.088, -8.506], [-4.653, 8.065, -8.507], [-4.681, 4.961, -8.469], [0.001, 0.601, -7.65], [-3.106, 5.564, -7.629], [-6.229, 5.578, -7.619], [0.009, 5.574, -7.622], [-3.098, 2.499, -7.626], [-0.011, 2.501, -7.622], [-3.1, 7.462, -7.614], [-6.216, 7.479, -7.604], [-3.104, 4.983, -5.818], [-3.106, 3.087, -5.837], [0.003, 4.986, -5.821], [-0.002, 3.086, -5.834], [-6.217, 4.985, -5.818], [-3.105, 8.06, -5.834], [0.001, 0.019, -5.831], [-6.211, 8.067, -5.828], [-4.659, 2.501, -4.931], [-1.553, 5.576, -4.931], [-1.553, 2.501, -4.931], [1.553, 5.576, -4.931], [-4.659, 7.475, -4.931], [-4.659, 5.576, -4.931], [1.553, 2.501, -4.931], [-7.765, 5.576, -4.931], [-1.553, 4.988, -3.138], [-1.553, 3.089, -3.138], [1.553, 4.988, -3.138], [1.553, 3.089, -3.138], [-4.659, 4.988, -3.138], [-4.659, 3.089, -3.138], [-7.765, 4.988, -3.138], [-4.659, 8.062, -3.138], [-3.106, 2.501, -2.242], [0.0, 5.576, -2.242], [0.0, 2.501, -2.242], [0.0, 0.602, -2.242], [-3.106, 7.475, -2.242], [-3.106, 5.576, -2.242], [-6.212, 7.475, -2.242], [-6.212, 5.576, -2.242], [0.0, 4.988, -0.448], [0.0, 3.089, -0.448], [0.0, 0.014, -0.448], [-6.212, 8.062, -0.448], [-3.106, 4.988, -0.448], [-3.106, 3.089, -0.448], [-6.212, 4.988, -0.448], [-3.106, 8.062, -0.448], [-1.553, 2.501, 0.448], [1.553, 5.576, 0.448], [1.553, 2.501, 0.448], [-7.765, 5.576, 0.448], [-4.659, 2.501, 0.448], [-1.553, 5.576, 0.448], [-4.659, 7.475, 0.448], [-4.659, 5.576, 0.448], [1.553, 4.988, 2.242], [1.553, 3.089, 2.242], [-7.765, 4.988, 2.242], [-4.659, 8.062, 2.242], [-1.553, 4.988, 2.242], [-1.553, 3.089, 2.242], [-4.659, 4.988, 2.242], [-4.659, 3.089, 2.242], [0.0, 2.501, 3.138], [0.0, 0.602, 3.138], [-6.212, 7.475, 3.138], [-6.212, 5.576, 3.138], [-3.106, 2.501, 3.138], [0.0, 5.576, 3.138], [-3.106, 7.475, 3.138], [-3.106, 5.576, 3.138], [0.0, 0.014, 4.931], [-6.212, 8.062, 4.931], [-6.212, 4.988, 4.931], [-3.106, 8.062, 4.931], [0.0, 4.988, 4.931], [0.0, 3.089, 4.931], [-3.106, 4.988, 4.931], [-3.106, 3.089, 4.931], [1.555, 2.497, 5.819], [-7.765, 5.575, 5.836], [-4.656, 7.474, 5.821], [-4.661, 5.574, 5.833], [-1.558, 2.5, 5.818], [1.554, 5.575, 5.833], [-4.658, 2.507, 5.832], [-1.552, 5.582, 5.828], [-1.556, 4.996, 7.604], [1.561, 4.978, 7.614], [-4.667, 4.991, 7.622], [-7.755, 4.988, 7.625], [-1.567, 3.095, 7.619], [-4.647, 8.063, 7.622], [1.556, 3.08, 7.628], [-4.655, 3.091, 7.651], [-0.019, 2.478, 8.467], [0.007, 5.583, 8.507], [-3.107, 5.578, 8.507], [-6.191, 7.463, 8.494], [0.0, 0.59, 8.528], [-6.211, 5.571, 8.545], [-3.107, 7.484, 8.531], [-3.102, 2.504, 8.537], [-0.02, 4.96, 10.252], [-0.054, 3.077, 10.265], [-3.133, 4.985, 10.275], [-6.165, 8.078, 10.314], [-6.144, 9.958, 10.332], [-3.138, 8.102, 10.359], [-6.231, 5.018, 10.386], [-3.081, 3.089, 10.395], [-7.776, 7.453, 11.009], [-1.557, 5.685, 11.044], [1.547, 5.47, 11.19], [-4.639, 5.572, 11.172], [-7.764, 5.657, 11.202], [-4.652, 7.412, 11.209], [-4.691, 2.631, 11.271], [-1.529, 2.444, 11.294], [1.486, 4.408, 12.857], [-1.818, 5.418, 12.875], [-4.231, 5.412, 13.373], [-7.46, 6.654, 13.442], [-0.857, 3.353, 13.559], [-2.187, 7.611, 13.827], [-5.73, 9.034, 14.05], [0.333, 6.002, 14.231], [-6.472, 4.656, 14.238], [-0.215, 1.327, 14.624], [-3.174, 3.396, 14.662], [-6.781, 7.592, 15.637], [-3.62, 6.198, 15.574], [-0.424, 4.482, 15.895], [-1.068, 6.87, 16.552], [-3.891, 8.558, 16.358], [2.081, 5.143, 16.521], [-2.634, 4.406, 17.055], [-5.544, 6.124, 17.125], [0.574, 2.686, 17.204], [-2.007, 2.019, 17.776], [-5.064, 3.771, 17.809], [-8.144, 5.294, 17.748], [-1.642, 5.842, 18.783], [-4.663, 7.536, 18.797], [1.49, 4.153, 18.865], [-1.138, 3.465, 19.518], [-4.105, 5.21, 19.538], [-7.26, 6.765, 19.54], [0.42, 5.949, 20.167], [-2.55, 7.695, 20.139], [-5.703, 9.25, 20.152], [-3.2, 3.357, 20.899], [-6.213, 5.048, 20.887], [-0.068, 1.665, 20.824], [-0.468, 4.505, 21.903], [-3.51, 6.263, 21.865], [-6.594, 7.774, 21.934], [-1.08, 6.887, 22.624], [-3.974, 8.614, 22.565], [2.117, 5.16, 22.488], [-2.641, 4.391, 23.134], [-5.435, 6.077, 23.323], [0.51, 2.649, 23.157]]}, "structure_relaxed_in_r2scan": {"lattice_angstrom": [[3.106, 4.974, 0.0], [-9.318, 4.974, 0.0], [-6.212, 0.04, 39.574]], "species": ["As", "As", "As", "As", "As", "As", "Rh", "Rh", "Rh", "Rh", "Rh", "Rh", "As", "As", "Al", "Al", "Al", "N", "N", "N", "Al", "N", "N", "Al", "N", "Al", "N", "N", "Al", "Al", "Al", "Al", "N", "Al", "N", "N", "N", "Al", "N", "N", "N", "N", "Al", "Al", "Al", "Al", "Al", "N", "Al", "N", "Al", "N", "Al", "N", "Al", "N", "Al", "N", "Al", "N", "Al", "N", "Al", "N", "Al", "N", "Al", "N", "Al", "N", "Al", "N", "Al", "N", "Al", "N", "Al", "N", "Al", "N", "Al", "N", "Al", "N", "Al", "N", "Al", "N", "Al", "N", "Al", "N", "Al", "N", "Al", "N", "Al", "N", "Al", "N", "Al", "N", "Al", "N", "Al", "N", "Al", "N", "Al", "N", "Al", "N", "Al", "N", "Al", "N", "Al", "N", "Al", "N", "Al", "N", "Al", "N", "Al", "N", "Al", "Al", "Al", "Al", "N", "N", "N", "N", "Al", "N", "N", "Al", "N", "N", "Al", "Al", "Al", "N", "Al", "N", "Al", "N", "Al", "N", "Al", "N", "N", "N", "N", "Al", "Al", "Al", "As", "As", "Rh", "Rh", "Rh", "Rh", "Rh", "Rh", "As", "As", "As", "As", "As", "As", "Rh", "Rh", "Rh", "Rh", "Rh", "Rh", "As", "As", "As", "As", "As", "As", "Rh", "Rh", "Rh", "Rh", "Rh", "Rh", "As", "As", "As", "As", "As", "As", "Rh", "Rh", "Rh", "Rh", "Rh", "Rh"], "cartesian_positions_angstrom": [[-5.061, 6.911, -15.887], [-2.075, 5.061, -15.606], [1.03, 3.628, -15.586], [-4.821, 3.877, -14.72], [-7.808, 5.82, -14.678], [-1.813, 2.08, -14.18], [-4.306, 8.433, -14.234], [-1.068, 6.584, -14.075], [2.52, 5.075, -13.798], [-5.562, 5.815, -13.575], [-2.763, 4.114, -13.439], [0.418, 2.961, -13.336], [-6.469, 7.864, -12.85], [-3.148, 6.878, -12.846], [-6.2, 4.942, -11.317], [-0.04, 0.143, -11.268], [0.001, 4.948, -11.254], [-3.098, 3.185, -11.179], [0.022, 3.103, -11.154], [-3.116, 7.961, -11.18], [-3.124, 4.981, -11.027], [-6.214, 8.182, -11.022], [-7.746, 5.584, -10.385], [-1.567, 2.541, -10.381], [1.513, 5.625, -10.352], [-1.485, 7.478, -10.338], [-1.511, 5.595, -10.31], [-4.72, 5.562, -10.254], [1.524, 2.504, -10.275], [-4.679, 7.443, -10.252], [-7.764, 4.993, -8.551], [1.546, 5.001, -8.547], [-1.55, 3.09, -8.529], [-1.533, 4.982, -8.51], [-4.661, 3.076, -8.518], [1.552, 3.096, -8.495], [-4.652, 8.071, -8.497], [-4.682, 4.965, -8.478], [0.001, 0.604, -7.65], [-3.106, 5.567, -7.627], [-6.229, 5.582, -7.615], [0.009, 5.579, -7.62], [-3.097, 2.504, -7.628], [-0.008, 2.506, -7.625], [-3.1, 7.465, -7.617], [-6.215, 7.483, -7.608], [-3.104, 4.985, -5.826], [-3.106, 3.088, -5.829], [0.003, 4.987, -5.828], [-0.002, 3.086, -5.827], [-6.218, 4.986, -5.824], [-3.105, 8.061, -5.826], [-0.0, 0.02, -5.84], [-6.211, 8.069, -5.821], [-4.659, 2.501, -4.931], [-1.553, 5.576, -4.931], [-1.553, 2.501, -4.931], [1.553, 5.576, -4.931], [-4.659, 7.475, -4.931], [-4.659, 5.576, -4.931], [1.553, 2.501, -4.931], [-7.765, 5.576, -4.931], [-1.553, 4.988, -3.138], [-1.553, 3.089, -3.138], [1.553, 4.988, -3.138], [1.553, 3.089, -3.138], [-4.659, 4.988, -3.138], [-4.659, 3.089, -3.138], [-7.765, 4.988, -3.138], [-4.659, 8.062, -3.138], [-3.106, 2.501, -2.242], [0.0, 5.576, -2.242], [0.0, 2.501, -2.242], [0.0, 0.602, -2.242], [-3.106, 7.475, -2.242], [-3.106, 5.576, -2.242], [-6.212, 7.475, -2.242], [-6.212, 5.576, -2.242], [0.0, 4.988, -0.448], [0.0, 3.089, -0.448], [0.0, 0.014, -0.448], [-6.212, 8.062, -0.448], [-3.106, 4.988, -0.448], [-3.106, 3.089, -0.448], [-6.212, 4.988, -0.448], [-3.106, 8.062, -0.448], [-1.553, 2.501, 0.448], [1.553, 5.576, 0.448], [1.553, 2.501, 0.448], [-7.765, 5.576, 0.448], [-4.659, 2.501, 0.448], [-1.553, 5.576, 0.448], [-4.659, 7.475, 0.448], [-4.659, 5.576, 0.448], [1.553, 4.988, 2.242], [1.553, 3.089, 2.242], [-7.765, 4.988, 2.242], [-4.659, 8.062, 2.242], [-1.553, 4.988, 2.242], [-1.553, 3.089, 2.242], [-4.659, 4.988, 2.242], [-4.659, 3.089, 2.242], [0.0, 2.501, 3.138], [0.0, 0.602, 3.138], [-6.212, 7.475, 3.138], [-6.212, 5.576, 3.138], [-3.106, 2.501, 3.138], [0.0, 5.576, 3.138], [-3.106, 7.475, 3.138], [-3.106, 5.576, 3.138], [0.0, 0.014, 4.931], [-6.212, 8.062, 4.931], [-6.212, 4.988, 4.931], [-3.106, 8.062, 4.931], [0.0, 4.988, 4.931], [0.0, 3.089, 4.931], [-3.106, 4.988, 4.931], [-3.106, 3.089, 4.931], [1.555, 2.498, 5.826], [-7.765, 5.576, 5.83], [-4.656, 7.474, 5.828], [-4.66, 5.574, 5.827], [-1.559, 2.5, 5.824], [1.554, 5.575, 5.827], [-4.659, 2.507, 5.84], [-1.552, 5.582, 5.822], [-1.556, 4.998, 7.608], [1.559, 4.98, 7.618], [-4.668, 4.995, 7.626], [-7.757, 4.993, 7.63], [-1.571, 3.098, 7.614], [-4.65, 8.067, 7.619], [1.553, 3.082, 7.626], [-4.658, 3.093, 7.648], [-0.024, 2.483, 8.48], [0.006, 5.588, 8.498], [-3.107, 5.587, 8.493], [-6.193, 7.473, 8.511], [-0.003, 0.594, 8.519], [-6.21, 5.582, 8.528], [-3.113, 7.492, 8.546], [-3.105, 2.51, 8.551], [-0.022, 4.963, 10.254], [-0.061, 3.082, 10.256], [-3.136, 4.997, 10.274], [-6.172, 8.087, 10.312], [-6.147, 9.97, 10.339], [-3.148, 8.117, 10.35], [-6.229, 5.032, 10.38], [-3.086, 3.104, 10.385], [-7.785, 7.472, 11.028], [-1.558, 5.704, 11.021], [1.541, 5.482, 11.184], [-4.638, 5.594, 11.149], [-7.76, 5.676, 11.179], [-4.659, 7.437, 11.25], [-4.699, 2.639, 11.263], [-1.541, 2.463, 11.319], [1.506, 4.404, 12.851], [-1.819, 5.395, 12.85], [-4.249, 5.489, 13.334], [-7.422, 6.624, 13.445], [-0.897, 3.352, 13.574], [-2.13, 7.587, 13.791], [-5.729, 9.096, 14.083], [0.355, 5.972, 14.236], [-6.472, 4.586, 14.181], [-0.167, 1.413, 14.72], [-3.146, 3.357, 14.683], [-6.739, 7.574, 15.613], [-3.635, 6.148, 15.587], [-0.406, 4.456, 15.89], [-1.057, 6.837, 16.532], [-3.897, 8.494, 16.353], [2.066, 5.052, 16.498], [-2.605, 4.354, 17.051], [-5.605, 6.072, 17.117], [0.544, 2.588, 17.148], [-1.994, 1.965, 17.755], [-5.051, 3.717, 17.785], [-8.13, 5.239, 17.716], [-1.622, 5.818, 18.772], [-4.648, 7.511, 18.738], [1.497, 4.104, 18.783], [-1.066, 3.416, 19.479], [-4.08, 5.19, 19.466], [-7.277, 6.738, 19.511], [0.486, 5.904, 20.1], [-2.526, 7.678, 20.115], [-5.724, 9.225, 20.07], [-3.173, 3.334, 20.808], [-6.2, 5.025, 20.842], [-0.055, 1.619, 20.797], [-0.441, 4.455, 21.824], [-3.502, 6.209, 21.795], [-6.579, 7.73, 21.864], [-1.049, 6.845, 22.528], [-4.051, 8.566, 22.466], [2.099, 5.078, 22.432], [-2.608, 4.359, 23.046], [-5.452, 6.018, 23.23], [0.514, 2.572, 23.084]]}}, {"contact_face": "(100)", "contact_strains_percent": [0.1, -6.5], "area_angstrom2": 61.8, "formula": "Al72As24N72Rh27", "electron_barrier_eV": 3.19, "hole_barrier_eV": 2.42, "interface_energy_J_per_m2": 2.18, "rough_electron_barriers_at_the_semiconductors_upper_and_lower_faces_from_the_field_in_its_middle_eV": [2.91, 3.47], "k_mesh": [4, 4, 1], "largest_force_eV_per_angstrom": 0.081, "relaxation_settled": true, "thickest_mixed_layer_angstrom": 0.0, "contact_atoms": 51, "contact_atoms_over_3.6_angstrom_from_the_semiconductors": 36, "structure_from_the_learned_potential": {"lattice_angstrom": [[3.106, 4.974, 0.0], [-9.318, 4.974, 0.0], [1.455, 1.016, 37.663]], "species": ["Rh", "Rh", "Rh", "Rh", "Rh", "Rh", "As", "As", "As", "As", "As", "As", "Rh", "Rh", "Rh", "Rh", "Rh", "Al", "N", "N", "N", "Al", "N", "Al", "Al", "Al", "Al", "Al", "Al", "N", "N", "N", "N", "N", "Al", "Al", "N", "N", "N", "Al", "Al", "N", "N", "N", "Al", "N", "Al", "Al", "Al", "Al", "N", "Al", "N", "Al", "N", "Al", "N", "Al", "N", "Al", "N", "Al", "N", "Al", "N", "Al", "N", "Al", "N", "Al", "N", "Al", "N", "Al", "N", "Al", "N", "Al", "N", "Al", "N", "Al", "N", "Al", "N", "Al", "N", "Al", "N", "Al", "N", "Al", "N", "Al", "N", "Al", "N", "Al", "N", "Al", "N", "Al", "N", "Al", "N", "Al", "N", "Al", "N", "Al", "N", "Al", "N", "Al", "N", "Al", "N", "Al", "N", "Al", "N", "Al", "N", "Al", "N", "Al", "N", "Al", "N", "Al", "Al", "Al", "Al", "N", "N", "N", "N", "Al", "Al", "N", "N", "Al", "Al", "N", "N", "N", "Al", "N", "Al", "Al", "N", "N", "Al", "Al", "N", "Al", "Al", "N", "N", "N", "Al", "Rh", "Rh", "Rh", "Rh", "As", "As", "As", "As", "As", "As", "Rh", "Rh", "Rh", "Rh", "Rh", "Rh", "As", "As", "As", "As", "As", "As", "Rh", "Rh", "Rh", "Rh", "Rh", "Rh", "As", "As", "As", "As", "As", "As"], "cartesian_positions_angstrom": [[-6.214, 4.988, -16.198], [-2.791, 7.131, -16.097], [-3.22, 3.397, -16.042], [-5.948, 8.818, -16.004], [-0.022, 1.699, -15.924], [0.273, 5.541, -15.758], [1.162, 3.542, -14.731], [-5.004, 6.877, -14.834], [-1.975, 5.273, -14.698], [-4.947, 3.474, -14.234], [-8.374, 5.225, -13.995], [-2.299, 1.351, -13.476], [-6.104, 5.317, -13.46], [-6.301, 8.164, -13.25], [-2.835, 3.658, -13.237], [-3.25, 6.838, -13.198], [-0.072, 2.221, -13.126], [0.029, 4.988, -11.203], [-0.002, 3.125, -11.207], [-3.126, 7.957, -11.189], [-6.23, 8.124, -11.153], [-6.212, 9.976, -11.142], [-3.094, 3.203, -11.136], [-3.115, 5.067, -11.123], [-6.222, 4.865, -11.091], [-7.772, 7.472, -10.354], [-1.528, 7.487, -10.355], [-4.694, 7.446, -10.336], [-1.556, 2.544, -10.337], [-1.501, 5.605, -10.333], [1.553, 5.613, -10.32], [-7.769, 5.577, -10.301], [-4.699, 5.567, -10.267], [1.549, 3.087, -8.542], [-1.538, 4.993, -8.513], [1.551, 4.985, -8.509], [-4.668, 8.057, -8.53], [-1.548, 3.098, -8.528], [-4.658, 3.08, -8.529], [-7.774, 4.976, -8.488], [-4.662, 4.97, -8.475], [-3.099, 5.573, -7.627], [-0.007, 0.603, -7.621], [0.006, 5.58, -7.622], [-3.108, 7.472, -7.632], [-6.22, 5.571, -7.611], [-0.001, 2.505, -7.627], [-6.22, 7.472, -7.625], [-3.102, 2.506, -7.626], [-3.103, 4.987, -5.824], [-3.105, 3.089, -5.833], [0.001, 4.988, -5.824], [0.001, 3.088, -5.834], [-6.213, 4.983, -5.817], [-3.107, 8.058, -5.836], [-0.002, 0.013, -5.822], [-6.213, 8.062, -5.834], [-4.659, 2.501, -4.931], [-1.553, 5.576, -4.931], [-1.553, 2.501, -4.931], [1.553, 5.576, -4.931], [-4.659, 7.475, -4.931], [-4.659, 5.576, -4.931], [1.553, 2.501, -4.931], [-7.765, 5.576, -4.931], [-1.553, 4.988, -3.138], [-1.553, 3.089, -3.138], [1.553, 4.988, -3.138], [1.553, 3.089, -3.138], [-4.659, 4.988, -3.138], [-4.659, 3.089, -3.138], [-7.765, 4.988, -3.138], [-4.659, 8.062, -3.138], [-3.106, 2.501, -2.242], [0.0, 5.576, -2.242], [0.0, 2.501, -2.242], [0.0, 0.602, -2.242], [-3.106, 7.475, -2.242], [-3.106, 5.576, -2.242], [-6.212, 7.475, -2.242], [-6.212, 5.576, -2.242], [0.0, 4.988, -0.448], [0.0, 3.089, -0.448], [0.0, 0.014, -0.448], [-6.212, 8.062, -0.448], [-3.106, 4.988, -0.448], [-3.106, 3.089, -0.448], [-6.212, 4.988, -0.448], [-3.106, 8.062, -0.448], [-1.553, 2.501, 0.448], [1.553, 5.576, 0.448], [1.553, 2.501, 0.448], [-7.765, 5.576, 0.448], [-4.659, 2.501, 0.448], [-1.553, 5.576, 0.448], [-4.659, 7.475, 0.448], [-4.659, 5.576, 0.448], [1.553, 4.988, 2.242], [1.553, 3.089, 2.242], [-7.765, 4.988, 2.242], [-4.659, 8.062, 2.242], [-1.553, 4.988, 2.242], [-1.553, 3.089, 2.242], [-4.659, 4.988, 2.242], [-4.659, 3.089, 2.242], [0.0, 2.501, 3.138], [0.0, 0.602, 3.138], [-6.212, 7.475, 3.138], [-6.212, 5.576, 3.138], [-3.106, 2.501, 3.138], [0.0, 5.576, 3.138], [-3.106, 7.475, 3.138], [-3.106, 5.576, 3.138], [0.0, 0.014, 4.931], [-6.212, 8.062, 4.931], [-6.212, 4.988, 4.931], [-3.106, 8.062, 4.931], [0.0, 4.988, 4.931], [0.0, 3.089, 4.931], [-3.106, 4.988, 4.931], [-3.106, 3.089, 4.931], [1.552, 2.498, 5.818], [-7.765, 5.574, 5.835], [-4.661, 7.476, 5.822], [-4.657, 5.578, 5.834], [-1.551, 2.502, 5.821], [1.551, 5.579, 5.833], [-4.658, 2.5, 5.816], [-1.553, 5.575, 5.838], [1.551, 4.987, 7.615], [-4.654, 4.996, 7.62], [-7.762, 4.986, 7.625], [-1.551, 4.991, 7.626], [1.545, 3.088, 7.618], [-4.65, 3.093, 7.619], [-1.548, 3.091, 7.636], [-4.665, 8.06, 7.636], [-3.101, 7.474, 8.484], [-3.102, 2.499, 8.488], [-0.004, 0.592, 8.519], [-6.205, 5.57, 8.522], [-6.229, 7.457, 8.497], [0.007, 2.483, 8.5], [-0.0, 5.576, 8.535], [-3.1, 5.577, 8.538], [-3.052, 8.102, 10.297], [-6.242, 9.926, 10.311], [-6.293, 8.045, 10.319], [0.023, 4.969, 10.333], [-6.161, 5.02, 10.341], [0.017, 3.087, 10.335], [-3.116, 3.133, 10.336], [-3.127, 5.03, 10.36], [-1.546, 7.392, 11.036], [1.554, 5.63, 11.106], [-1.555, 2.491, 11.095], [-4.665, 7.588, 11.111], [-7.767, 5.462, 11.14], [-4.643, 5.721, 11.151], [-1.532, 5.578, 11.179], [-7.796, 7.323, 11.184], [-7.936, 4.449, 13.107], [-1.557, 1.03, 13.193], [-1.421, 4.943, 13.202], [-4.532, 6.297, 13.238], [0.691, 1.7, 13.677], [-2.612, 2.998, 14.007], [-5.794, 4.51, 14.115], [-5.736, 7.889, 14.633], [-2.651, 6.317, 14.665], [0.426, 4.597, 14.737], [-4.488, 3.16, 15.758], [1.38, 2.663, 15.812], [-7.599, 4.83, 15.907], [-1.403, 1.508, 15.912], [-1.784, 4.346, 15.914], [-4.868, 5.982, 15.954], [2.616, 4.539, 16.983], [-0.454, 6.223, 16.987], [-3.584, 7.89, 16.966], [-6.71, 6.238, 17.646], [-0.445, 2.896, 17.619], [-3.564, 4.556, 17.622], [-8.038, 4.373, 18.788], [-1.701, 1.014, 18.844], [-4.84, 2.702, 18.686], [1.709, 3.176, 18.815], [-1.324, 4.837, 18.768], [-4.469, 6.506, 18.709], [0.43, 1.327, 20.02], [-2.62, 2.95, 19.899], [-5.799, 4.599, 19.854], [-5.762, 7.942, 20.581], [0.479, 4.65, 20.662], [-2.62, 6.297, 20.467]]}, "structure_relaxed_in_r2scan": {"lattice_angstrom": [[3.106, 4.974, 0.0], [-9.318, 4.974, 0.0], [1.409, 0.992, 37.649]], "species": ["Rh", "Rh", "Rh", "Rh", "Rh", "Rh", "As", "As", "As", "As", "As", "As", "Rh", "Rh", "Rh", "Rh", "Rh", "Al", "N", "N", "N", "Al", "N", "Al", "Al", "Al", "Al", "Al", "Al", "N", "N", "N", "N", "N", "Al", "Al", "N", "N", "N", "Al", "Al", "N", "N", "N", "Al", "N", "Al", "Al", "Al", "Al", "N", "Al", "N", "Al", "N", "Al", "N", "Al", "N", "Al", "N", "Al", "N", "Al", "N", "Al", "N", "Al", "N", "Al", "N", "Al", "N", "Al", "N", "Al", "N", "Al", "N", "Al", "N", "Al", "N", "Al", "N", "Al", "N", "Al", "N", "Al", "N", "Al", "N", "Al", "N", "Al", "N", "Al", "N", "Al", "N", "Al", "N", "Al", "N", "Al", "N", "Al", "N", "Al", "N", "Al", "N", "Al", "N", "Al", "N", "Al", "N", "Al", "N", "Al", "N", "Al", "N", "Al", "N", "Al", "N", "Al", "Al", "Al", "Al", "N", "N", "N", "N", "Al", "Al", "N", "N", "Al", "Al", "N", "N", "N", "Al", "N", "Al", "Al", "N", "N", "Al", "Al", "N", "Al", "Al", "N", "N", "N", "Al", "Rh", "Rh", "Rh", "Rh", "As", "As", "As", "As", "As", "As", "Rh", "Rh", "Rh", "Rh", "Rh", "Rh", "As", "As", "As", "As", "As", "As", "Rh", "Rh", "Rh", "Rh", "Rh", "Rh", "As", "As", "As", "As", "As", "As"], "cartesian_positions_angstrom": [[-6.204, 4.994, -16.186], [-2.771, 7.144, -16.078], [-3.178, 3.396, -16.038], [-5.96, 8.818, -15.985], [0.033, 1.676, -15.902], [0.273, 5.518, -15.782], [1.147, 3.547, -14.709], [-4.836, 7.054, -14.745], [-1.919, 5.218, -14.698], [-4.962, 3.555, -14.198], [-8.24, 5.243, -14.024], [-2.298, 1.299, -13.462], [-5.98, 5.513, -13.477], [-6.32, 8.29, -13.221], [-2.817, 3.608, -13.234], [-3.05, 6.736, -13.186], [-0.049, 2.163, -13.105], [0.019, 4.986, -11.22], [-0.014, 3.117, -11.193], [-3.129, 7.981, -11.191], [-6.236, 8.144, -11.152], [-6.221, 10.01, -11.143], [-3.101, 3.198, -11.12], [-3.127, 5.054, -11.136], [-6.23, 4.877, -11.132], [-7.774, 7.479, -10.351], [-1.541, 7.488, -10.358], [-4.69, 7.452, -10.354], [-1.568, 2.542, -10.329], [-1.512, 5.601, -10.324], [1.538, 5.61, -10.3], [-7.764, 5.585, -10.298], [-4.711, 5.571, -10.271], [1.545, 3.088, -8.529], [-1.544, 4.993, -8.523], [1.544, 4.986, -8.512], [-4.672, 8.058, -8.528], [-1.552, 3.098, -8.51], [-4.664, 3.082, -8.52], [-7.775, 4.977, -8.503], [-4.669, 4.972, -8.493], [-3.106, 5.572, -7.627], [-0.008, 0.602, -7.619], [-0.0, 5.58, -7.615], [-3.114, 7.472, -7.638], [-6.224, 5.571, -7.61], [-0.004, 2.503, -7.627], [-6.22, 7.472, -7.631], [-3.108, 2.507, -7.628], [-3.104, 4.988, -5.832], [-3.106, 3.09, -5.824], [-0.0, 4.987, -5.829], [0.001, 3.088, -5.825], [-6.214, 4.983, -5.824], [-3.107, 8.058, -5.83], [-0.002, 0.013, -5.829], [-6.213, 8.062, -5.828], [-4.659, 2.501, -4.931], [-1.553, 5.576, -4.931], [-1.553, 2.501, -4.931], [1.553, 5.576, -4.931], [-4.659, 7.475, -4.931], [-4.659, 5.576, -4.931], [1.553, 2.501, -4.931], [-7.765, 5.576, -4.931], [-1.553, 4.988, -3.138], [-1.553, 3.089, -3.138], [1.553, 4.988, -3.138], [1.553, 3.089, -3.138], [-4.659, 4.988, -3.138], [-4.659, 3.089, -3.138], [-7.765, 4.988, -3.138], [-4.659, 8.062, -3.138], [-3.106, 2.501, -2.242], [0.0, 5.576, -2.242], [0.0, 2.501, -2.242], [0.0, 0.602, -2.242], [-3.106, 7.475, -2.242], [-3.106, 5.576, -2.242], [-6.212, 7.475, -2.242], [-6.212, 5.576, -2.242], [0.0, 4.988, -0.448], [0.0, 3.089, -0.448], [0.0, 0.014, -0.448], [-6.212, 8.062, -0.448], [-3.106, 4.988, -0.448], [-3.106, 3.089, -0.448], [-6.212, 4.988, -0.448], [-3.106, 8.062, -0.448], [-1.553, 2.501, 0.448], [1.553, 5.576, 0.448], [1.553, 2.501, 0.448], [-7.765, 5.576, 0.448], [-4.659, 2.501, 0.448], [-1.553, 5.576, 0.448], [-4.659, 7.475, 0.448], [-4.659, 5.576, 0.448], [1.553, 4.988, 2.242], [1.553, 3.089, 2.242], [-7.765, 4.988, 2.242], [-4.659, 8.062, 2.242], [-1.553, 4.988, 2.242], [-1.553, 3.089, 2.242], [-4.659, 4.988, 2.242], [-4.659, 3.089, 2.242], [0.0, 2.501, 3.138], [0.0, 0.602, 3.138], [-6.212, 7.475, 3.138], [-6.212, 5.576, 3.138], [-3.106, 2.501, 3.138], [0.0, 5.576, 3.138], [-3.106, 7.475, 3.138], [-3.106, 5.576, 3.138], [0.0, 0.014, 4.931], [-6.212, 8.062, 4.931], [-6.212, 4.988, 4.931], [-3.106, 8.062, 4.931], [0.0, 4.988, 4.931], [0.0, 3.089, 4.931], [-3.106, 4.988, 4.931], [-3.106, 3.089, 4.931], [1.552, 2.498, 5.825], [-7.763, 5.573, 5.828], [-4.66, 7.476, 5.831], [-4.656, 5.578, 5.827], [-1.551, 2.502, 5.828], [1.552, 5.578, 5.825], [-4.658, 2.501, 5.824], [-1.553, 5.575, 5.829], [1.554, 4.99, 7.619], [-4.65, 5.0, 7.626], [-7.759, 4.99, 7.629], [-1.548, 4.996, 7.629], [1.55, 3.09, 7.616], [-4.648, 3.096, 7.617], [-1.543, 3.094, 7.63], [-4.661, 8.063, 7.637], [-3.098, 7.481, 8.502], [-3.096, 2.506, 8.5], [0.001, 0.598, 8.503], [-6.202, 5.576, 8.511], [-6.226, 7.463, 8.518], [0.011, 2.49, 8.515], [0.003, 5.584, 8.519], [-3.096, 5.585, 8.524], [-3.043, 8.112, 10.303], [-6.232, 9.938, 10.312], [-6.289, 8.053, 10.32], [0.03, 4.983, 10.332], [-6.168, 5.033, 10.345], [0.026, 3.102, 10.325], [-3.108, 3.143, 10.322], [-3.122, 5.041, 10.357], [-1.53, 7.407, 11.052], [1.564, 5.647, 11.084], [-1.541, 2.515, 11.118], [-4.66, 7.61, 11.146], [-7.768, 5.479, 11.132], [-4.64, 5.741, 11.126], [-1.527, 5.593, 11.164], [-7.795, 7.345, 11.221], [-7.956, 4.425, 13.122], [-1.586, 1.059, 13.164], [-1.499, 4.93, 13.186], [-4.533, 6.208, 13.212], [0.68, 1.707, 13.643], [-2.683, 2.984, 14.011], [-5.832, 4.476, 14.146], [-5.784, 7.824, 14.579], [-2.673, 6.318, 14.675], [0.401, 4.561, 14.675], [-4.546, 3.155, 15.839], [1.368, 2.643, 15.822], [-7.606, 4.802, 15.938], [-1.498, 1.514, 15.901], [-1.798, 4.36, 15.905], [-4.834, 5.96, 15.946], [2.58, 4.539, 16.937], [-0.494, 6.199, 16.988], [-3.622, 7.871, 16.99], [-6.735, 6.239, 17.619], [-0.473, 2.885, 17.586], [-3.59, 4.546, 17.659], [-8.047, 4.372, 18.794], [-1.703, 0.965, 18.818], [-4.844, 2.666, 18.721], [1.696, 3.17, 18.817], [-1.382, 4.812, 18.755], [-4.534, 6.486, 18.73], [0.422, 1.327, 20.004], [-2.617, 2.898, 19.92], [-5.826, 4.574, 19.874], [-5.771, 7.937, 20.596], [0.466, 4.596, 20.642], [-2.633, 6.292, 20.54]]}}], "notes_on_the_results": {"notes": ["the search could add or remove atoms at the chemical potentials given, as if from a reservoir, and the interface energy includes what that gained; had the two crystals been their only source, with pure elements left over, the same cells would give 2.39 J/m², or less if those elements reacted in turn"]}, "run_times": ["structure search with the learned potential PET-MAD, 2 runs (195 to 202 atoms): 957 to 1,011 s each on 16 vCPUs (AMD EPYC).", "r²SCAN relaxation in our DFT code, 2 runs (195 to 202 atoms): 339 to 1,008 s each on 16 vCPUs (Intel Xeon).", "r²SCAN single point in our DFT code (202 atoms): 1,658 s on 16 vCPUs (Intel Xeon).", "r²SCAN single point in our DFT code (195 atoms): 382 s on 16 vCPUs (Intel Xeon)."]}